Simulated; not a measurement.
{"formula": "La2O3", "space_group": "P-3m1", "property": "the elastic constants, and the bulk, shear and Young's moduli", "method": {"name": "small strains, starting from the crystal as relaxed in MS2", "program": "VASP 6.6.1", "run_in": "MS2", "as_run": ["VASP strained the relaxed crystal, in MS2."], "by_quantity": ["bulk modulus: MS2, Hill's mean"], "in_general": "The cell is strained slightly along each independent direction, its atoms are relaxed, and the elastic constants are read from the stresses, in the ground state's own method and magnetic order. The moduli are Hill's means for a dense polycrystal at 0 K. They say how a perfect crystal gives at first, and nothing of when it yields or breaks. Our DFT code, VASP or ABINIT gives the forces and stresses, and our own scripts fit the constants to them. Outside our DFT code they also relax the atoms, and they correct VASP's stress for its cutoff."}, "notes": ["VASP strained the relaxed crystal, in MS2."], "caution": "Some of these results are doubtful; see the notes after them.", "values": {"bulk_modulus_in_GPa": 123, "shear_modulus_in_GPa": 42, "Young's_modulus_in_GPa": 112}, "structure": {"cell": {"a": 3.916, "c": 6.079}, "sites": [["La", "2d", "1/3", "2/3", 0.2466], ["O", "1a", 0, 0, 0], ["O", "2d", "1/3", "2/3", 0.6458]], "relaxed_in": "MS2", "starting_structure": "a calculated one from the Materials Project"}, "notes_on_the_results": {"notes": ["Elastic constants in GPa (atoms relaxed under strains of about 1%, x along a and y in the plane of a and b): C₁₁ = 213, C₁₂ = 128, C₁₃ = 85.5, C₃₃ = 134, C₄₄ = 62.7, C₁₄ = 32.3.", "A polycrystal, by Hill's mean: bulk modulus 123 GPa, shear modulus 41.6 GPa, Young's modulus 112 GPa, Poisson's ratio 0.35. The crystal is so anisotropic that the mean is only a rough guide, since Reuss's and Voigt's bounds put the shear modulus between 32.3 and 51.0 GPa."]}, "run_times": {"this_calculation": ["The learned potential PET-OMat, finite-difference Hessian to precondition DFT's relaxation, 4 runs (5 atoms): 9 to 10 s each on 4 vCPUs (Intel Xeon), summing to 38 s.", "VASP, MS2 relaxation in a fixed cell for the elastic constants, 4 runs (5 atoms, 288 k-points): from 1.7 min (3 steps) to 2.4 min (5 steps) on 16 vCPUs (AMD EPYC), summing to 8.0 min.", "Together these used 2.2 vCPU-hours."]}}